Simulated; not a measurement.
{"formula": "Sr3Pt2In2", "space_group": "Pbcm", "property": "relaxed structure and formation energy", "method": {"name": "r²SCAN", "program": "our DFT code", "known_error": "On alloys and other crystals with few anions or none in our tests, it missed measured formation enthalpies by 0.05 eV per atom and volumes by 1.5% on average. Its competing phases and elements may have used any of our builds. Put on one zero, their energies agreed within 0.13 meV per atom in nine of ten, but about one magnetic run in fifty ended in another state."}, "notes": ["A learned potential took the relaxation's first steps, and DFT finished it. No distortion of lower symmetry was looked for, except any that an order of spins or orbitals brings, so the crystal may be unstable against one.", "The values with spin–orbit coupling rest on a further run, with no atom moved. All the others leave it out. In our tests on six compounds, our DFT code and VASP differed by 0.01 eV per atom on average in the coupling's effect on the formation energy.", "The hull is built from a list of measured and predicted phases of these elements, in the same method. Most of those were relaxed by a learned potential and then loosely by DFT, which in a few left the potential's cell as it was.", "In our tests the cohesive energies of 22 transition metals missed by 0.4 eV per atom on average, and a compound carries its elements' errors in proportion.", "The states at the Fermi level are averaged over about 0.1 eV.", "A label such as Sr1 counts that element's sites, in the structure's order.", "The formation energy is relative to fcc Sr (ferromagnetic in r²SCAN, unlike the real metal; the moments lower that metal by about 8 meV per Sr atom), fcc Pt and tetragonal In.", "Our list of phases has no other structure of this formula, so none was compared."], "values": {"formation_energy_eV_per_atom": -0.815, "energy_above_hull_meV_per_atom": 4, "cohesive_energy_eV_per_atom": 3.89, "band_gap_eV": 0.0, "states_at_fermi_level_per_eV_per_atom": 0.4, "unenhanced_sommerfeld_coefficient_mJ_per_K2_per_mol_of_atoms": 0.94, "density_g_per_cm3": 7.52, "volume_Å3_per_atom": 27.85, "magnetic_order": "none", "formation_energy_with_spin_orbit_eV_per_atom": -0.792, "band_gap_with_spin_orbit_eV": 0.0, "states_at_fermi_level_with_spin_orbit_per_eV_per_atom": 0.41, "dimensions_of_bonding": 3, "is_polar": false, "nearest_neighbours_Å": {"Pt–In": 2.75, "Sr–Pt": 3.13, "Sr–In": 3.29}, "neighbours": {"Sr1": "5 In at 3.29 to 3.70 Å, 4 Pt (2 at 3.34 and 2 at 3.35 Å) and 4 Sr (2 at 3.94 and 2 at 4.01 Å)", "Sr2": "4 Pt at 3.13 to 3.44 Å, 5 In at 3.39 to 3.75 Å and 4 Sr at 3.73 to 4.01 Å", "Pt": "3 In (1 at 2.75, 1 at 2.79 and 1 at 2.82 Å), 6 Sr at 3.13 to 3.44 Å and 1 Pt at 3.31 Å", "In1": "4 Pt (2 at 2.79 and 2 at 2.82 Å) and 8 Sr at 3.51 to 3.75 Å [distorted icosahedron]", "In2": "2 Pt at 2.75 Å (114° apart) and 7 Sr at 3.29 to 3.44 Å"}, "lowest_mixture_of_other_formulas": [{"formula": "Sr2Pt2In", "space_group": "C2/c", "share_of_atoms": 0.714, "formation_energy_eV_per_atom": -0.92, "structure_is_from": "the Materials Project"}, {"formula": "SrIn", "space_group": "Fdd2", "share_of_atoms": 0.286, "formation_energy_eV_per_atom": -0.564, "structure_is_from": "the Materials Project"}], "energy_above_that_mixture_meV_per_atom": 4}, "structure": {"cell": {"a": 6.226, "b": 8.462, "c": 14.8}, "sites": [["Sr", "4d", 0.1254, 0.2509, 0.25], ["Sr", "8e", 0.3466, 0.6025, 0.0938], ["Pt", "8e", 0.1343, 0.5357, 0.5943], ["In", "4c", 0.1302, 0.25, 0], ["In", "4d", 0.3619, 0.9035, 0.25]], "relaxed_in": "r²SCAN", "before_relaxation": {"source": "a calculated one from the Alexandria database", "space_group": "Pbcm", "cell": {"a": 6.256, "b": 8.441, "c": 15.009}, "sites": [["Sr", "4d", 0.1216, 0.2484, 0.25], ["Sr", "8e", 0.3458, 0.6014, 0.0934], ["Pt", "8e", 0.1379, 0.5372, 0.5959], ["In", "4c", 0.1316, 0.25, 0], ["In", "4d", 0.3688, 0.9003, 0.25]]}}, "notes_on_the_results": {"notes": ["No moments survive from a start with parallel spins."]}, "run_times": {"relaxation_and_ground_state": ["The learned potential PET-MAD, first guess at the structure, which DFT may not use (28 atoms): 19 s on 4 vCPUs (AMD EPYC).", "Our DFT code, r²SCAN single point (28 atoms, 12 k-points, spin-polarised): 69 s on 4 vCPUs (Intel Xeon).", "Our DFT code, r²SCAN single point, 3 runs (28 atoms): from 11 s (48 k-points, light settings) to 27 s (120 k-points) on 16 vCPUs (AMD EPYC), summing to 63 s.", "Our DFT code, r²SCAN relaxation (28 atoms, 60 k-points, 5 steps): 31 s on 16 vCPUs (AMD EPYC).", "Our DFT code, r²SCAN single point with band energies (28 atoms, 60 k-points, bands at 84 k-points): 73 s on 16 vCPUs (Intel Xeon).", "Our DFT code, r²SCAN single point with density of states (28 atoms, 30 k-points, 240-point k-mesh for the density of states): 24 s on 16 vCPUs (AMD EPYC).", "Our DFT code, r²SCAN+SOC single point with density of states (28 atoms, 30 k-points, 240-point k-mesh for the density of states): 1.9 min on 16 vCPUs (AMD EPYC).", "Together these used 86 vCPU-minutes."]}}